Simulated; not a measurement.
{"material": "amorphous B₆₇Al₁₈Si₁₅ oxide", "family": "silicate glasses and oxynitrides", "design": {"base": "B", "second": "Si", "second_percent": 15, "third": "Al", "third_percent": 18, "fourth": null, "fourth_percent": 0, "nitrogen": 0}, "nominal_atomic_percent": {"Al": 6.99, "B": 26.02, "O": 61.17, "Si": 5.83}, "method": "One cell of this glass, which learned potentials quenched from the melt and DFT then relaxed. One cell's values scatter about the glass's. Springs kept the hot anions from pairing. So fast a quench leaves more disorder than a real glass has, and the composition may really crystallise or unmix. VASP then calculated the cells in r²SCAN+rVV10 at one k-point, without spin. A cell counts as relaxed if no force is over 0.15 eV/Å. A learned potential proposes how the ions follow a strain or a field, and directions in which it slides are pinned. That can leave one cell's modulus a fifth too high. The moduli are Voigt's averages, an upper bound. Neighbours are counted within 1.32 times the cation's usual distance to its three nearest anions, and their means are over the cations. The mean bond length averages each kind of bond's median. The formation energy is from the elements' crystals and molecules, whose runs had their own cutoff and k-meshes, with no correction. The electrons' responses are plain r²SCAN's. The spectrum is of independent electrons on a finer mesh, with the empty bands raised by HSE06's shift. Tauc's line is fitted where α is 30,000 to 200,000 per cm, and no gap is given where it ends well below the cells' lowest transitions. The index is at 633 nm, from ε∞ in a finite field, with that spectrum's dispersion.", "check_against_measurements": {"summary": "Against measurements on dense films and bulk glasses of oxides and oxynitrides, this method's mean error, and its root-mean-square error in a change, were: density 1% low and 5% (45 cases); Young's modulus 18% low and 21% (29 cases); index 1% high and 3% (34 cases); dielectric constant κ 3% low and 37% (76 cases); Tauc gap 13% low and 23% (31 cases, and 1 with no value). Over amorphous materials of all sorts, they were 1% high and 2% for 50 bond lengths, and 1% high and 13% for 53 coordination numbers. No formation energy or thermal conductivity was compared.", "properties": {"density": {"bar": "met", "least_change_taken_as_resolved": "12%"}, "Young's modulus": {"bar": "missed, with an error in a change of 21% (23% among films), against a bar of 11% and 64% for predicting no change", "least_change_taken_as_resolved": "26%"}, "refractive index": {"bar": "missed, with an error in a change of 4.1% among films, against a bar of 3.5% and 19% for predicting no change", "least_change_taken_as_resolved": "7%"}, "dielectric constant κ": {"bar": "missed, with an error in a change of 37% (45% among films), against a bar of 15% and 90% for predicting no change", "least_change_taken_as_resolved": "57%"}, "Tauc gap": {"bar": "missed, with an error in a change of 23%, against a bar of 9% and 39% for predicting no change", "least_change_taken_as_resolved": "26%"}, "mean bond length": {"bar": "missed, with an error in a change of 2.7% among films, against a bar of 2% and 22% for predicting no change", "least_change_taken_as_resolved": "4%"}, "mean coordination number": {"bar": "missed, with an error in a change of 13% (15% among films), against a bar of 10% and 69% for predicting no change", "least_change_taken_as_resolved": "17%"}}}, "atoms_in_the_cell": {"Al": 7, "B": 27, "O": 63, "Si": 6}, "density_g_per_cm3": 2.119, "youngs_modulus_gpa": 33.123, "mean_coordination": 3.425, "mean_bond_length_angstrom": 1.517, "formation_energy_ev_per_atom": -2.703, "static_dielectric_constant": 4.438, "refractive_index": 1.5, "tauc_gap_ev": 7.818, "bulk_modulus_gpa": 23.597, "shear_modulus_gpa": 13.081, "electronic_dielectric_constant": 2.226, "hse06_gap_between_levels_at_gamma_ev": 6.975, "failures": [], "structure_from_the_learned_potential": {"cubic_cell_side_angstrom": 10.931, "positions_angstrom": {"Al": [[8.613, 10.214, 9.771], [0.02, 5.482, 4.093], [7.259, 0.383, 7.353], [8.84, 3.083, 4.6], [9.295, 2.99, 8.088], [4.765, 2.529, 6.765], [0.192, 1.253, 9.494]], "B": [[2.181, 1.136, 0.949], [5.16, 9.936, 8.729], [10.023, 8.084, 3.728], [7.217, 1.471, 0.241], [7.559, 7.067, 1.693], [6.689, 2.605, 9.035], [3.781, 10.225, 1.353], [10.197, 0.798, 3.24], [6.31, 4.165, 5.292], [10.79, 4.048, 6.409], [2.91, 5.709, 8.303], [2.304, 5.36, 2.221], [10.319, 3.822, 10.708], [4.717, 10.577, 3.804], [3.869, 7.004, 6.366], [4.128, 8.562, 10.43], [8.626, 5.74, 8.814], [6.253, 6.699, 5.333], [10.643, 0.46, 0.748], [9.9, 0.246, 7.294], [6.419, 0.618, 5.288], [6.572, 2.825, 2.106], [0.452, 10.66, 5.216], [7.78, 7.525, 10.271], [7.668, 7.988, 3.979], [2.482, 7.256, 0.639], [1.288, 8.316, 2.548]], "O": [[7.654, 6.41, 9.485], [4.107, 9.815, 4.767], [0.104, 4.08, 7.79], [9.871, 6.334, 8.552], [3.195, 1.986, 7.198], [8.567, 8.545, 9.963], [10.07, 0.325, 1.922], [7.569, 0.32, 10.64], [10.128, 2.739, 9.859], [2.294, 8.398, 3.477], [1.141, 5.633, 2.81], [5.095, 3.906, 5.828], [7.097, 1.679, 1.581], [3.174, 4.395, 2.662], [1.621, 6.178, 8.387], [8.808, 8.717, 3.78], [9.71, 3.832, 0.987], [3.846, 6.234, 7.491], [9.406, 1.757, 3.687], [2.836, 7.824, 6.027], [5.416, 3.071, 8.588], [7.662, 0.254, 5.64], [7.064, 7.53, 0.537], [0.589, 4.638, 5.495], [6.841, 2.569, 10.37], [8.411, 4.443, 8.517], [1.631, 8.129, 1.234], [5.27, 2.853, 2.519], [10.924, 8.588, 2.822], [9.609, 3.338, 6.199], [6.421, 10.2, 8.37], [0.837, 1.32, 0.485], [10.188, 10.926, 10.446], [4.219, 10.664, 2.545], [2.66, 10.819, 0.793], [4.886, 8.73, 9.323], [4.423, 9.268, 0.652], [10.394, 10.695, 6.161], [4.12, 10.799, 8.513], [4.445, 3.83, 0.278], [1.59, 9.997, 5.526], [1.553, 0.501, 8.779], [5.813, 0.391, 4.092], [7.158, 3.161, 4.923], [8.638, 6.17, 1.68], [7.327, 3.963, 2.212], [10.279, 7.004, 4.485], [4.95, 6.975, 5.561], [3.243, 4.579, 9.006], [8.868, 10.565, 7.995], [0.295, 0.236, 3.964], [7.603, 2.054, 8.144], [10.286, 1.445, 7.863], [3.163, 7.611, 10.428], [2.813, 2.155, 1.551], [2.729, 6.009, 1.088], [9.505, 4.46, 3.552], [3.335, 2.031, 9.773], [5.718, 1.114, 6.413], [7.11, 7.773, 5.194], [0.194, 4.847, 10.292], [7.021, 7.452, 2.884], [6.779, 5.46, 5.149]], "Si": [[2.707, 9.003, 4.924], [3.938, 3.312, 1.752], [0.257, 5.43, 8.762], [8.791, 4.617, 2.061], [3.015, 1.028, 8.484], [4.113, 3.434, 9.692]]}}, "structure_relaxed_by_dft": {"cubic_cell_side_angstrom": 10.91, "positions_angstrom": {"Al": [[8.509, 10.211, 9.724], [10.858, 5.491, 4.055], [7.232, 0.45, 7.299], [8.825, 3.064, 4.577], [9.294, 2.971, 8.039], [4.784, 2.628, 6.733], [0.155, 1.249, 9.483]], "B": [[2.109, 1.139, 0.947], [5.133, 9.896, 8.644], [10.048, 8.087, 3.577], [7.192, 1.551, 0.217], [7.444, 7.071, 1.647], [6.752, 2.716, 8.972], [3.726, 10.21, 1.33], [10.179, 0.726, 3.264], [6.32, 4.273, 5.264], [10.759, 4.068, 6.386], [2.882, 5.606, 8.423], [2.127, 5.268, 2.087], [10.18, 3.789, 10.689], [4.687, 10.485, 3.8], [4.049, 7.018, 6.667], [4.254, 8.524, 10.396], [8.551, 5.722, 8.755], [6.405, 6.835, 5.472], [10.569, 0.428, 0.744], [9.877, 0.198, 7.277], [6.395, 0.645, 5.223], [6.467, 2.868, 2.122], [0.485, 10.537, 5.244], [7.64, 7.501, 10.194], [7.691, 8.048, 3.863], [2.59, 7.142, 0.614], [1.431, 8.218, 2.606]], "O": [[7.55, 6.393, 9.382], [4.161, 9.695, 4.788], [0.087, 4.081, 7.777], [9.807, 6.317, 8.515], [3.25, 2.019, 7.211], [8.419, 8.544, 9.933], [10.038, 0.276, 1.937], [7.553, 0.393, 10.616], [10.035, 2.71, 9.82], [2.281, 8.157, 3.681], [0.988, 5.553, 2.706], [5.097, 4.016, 5.797], [6.985, 1.745, 1.55], [3.085, 4.421, 2.598], [1.611, 6.14, 8.497], [8.838, 8.733, 3.529], [9.535, 3.795, 0.967], [3.882, 6.145, 7.704], [9.437, 1.729, 3.711], [3.006, 7.752, 6.171], [5.472, 3.18, 8.526], [7.649, 0.298, 5.584], [6.91, 7.456, 0.475], [0.549, 4.702, 5.477], [6.901, 2.669, 10.31], [8.359, 4.414, 8.47], [1.991, 8.108, 1.356], [5.172, 2.869, 2.572], [0.111, 8.511, 2.694], [9.602, 3.318, 6.17], [6.37, 10.333, 8.375], [0.765, 1.326, 0.487], [10.125, 10.876, 10.412], [4.104, 10.542, 2.576], [2.572, 10.795, 0.824], [4.985, 8.676, 9.262], [4.446, 9.39, 0.536], [10.416, 10.563, 6.197], [3.988, 10.582, 8.326], [4.483, 3.819, 0.28], [1.655, 9.923, 5.563], [1.587, 0.623, 8.819], [5.773, 0.356, 4.048], [7.153, 3.246, 4.899], [8.54, 6.188, 1.655], [7.205, 4.017, 2.224], [10.236, 7.039, 4.404], [5.286, 7.161, 6.147], [3.117, 4.395, 9.039], [8.806, 10.544, 7.957], [0.279, 0.111, 3.985], [7.616, 2.086, 8.078], [10.273, 1.41, 7.823], [3.402, 7.466, 10.469], [2.759, 2.185, 1.474], [2.447, 5.819, 0.86], [9.431, 4.454, 3.526], [3.637, 1.859, 9.76], [5.714, 1.201, 6.34], [7.243, 7.881, 5.129], [0.068, 4.825, 10.291], [6.938, 7.518, 2.832], [6.795, 5.572, 5.113]], "Si": [[2.775, 8.883, 5.038], [3.885, 3.327, 1.73], [0.212, 5.419, 8.779], [8.681, 4.637, 2.054], [3.08, 0.996, 8.452], [4.176, 3.374, 9.676]]}}, "run_times": ["melt and quench on the learned potential PET-MAD-S 1.6 (with VASP's single points, to correct its pressure), 6 runs (98 to 103 atoms): 5,792 to 7,623 s each on 4 vCPUs (AMD EPYC).", "r²SCAN+rVV10 relaxation in VASP, 6 runs (98 to 103 atoms): 143 to 897 s each on 16 vCPUs (AMD EPYC, Intel Xeon).", "r²SCAN response to a field in VASP, 4 runs (98 to 103 atoms): 638 to 2,216 s each on 16 vCPUs (AMD EPYC, Intel Xeon).", "r²SCAN+rVV10 force constants in VASP, 4 runs (98 to 103 atoms): 588 to 856 s each on 16 vCPUs (AMD EPYC).", "r²SCAN+rVV10 elastic constants in VASP, 5 runs (98 to 103 atoms): 540 to 986 s each on 16 vCPUs (AMD EPYC, Intel Xeon).", "HSE06 levels in VASP, 4 runs (98 to 103 atoms): 95 to 219 s each on 16 vCPUs (AMD EPYC).", "r²SCAN optical spectrum in VASP, 4 runs (98 to 103 atoms): 256 to 648 s each on 16 vCPUs (AMD EPYC, Intel Xeon).", "r²SCAN+rVV10 elastic constants in VASP, with no result: 823 s on 16 vCPUs (Intel Xeon)."]}